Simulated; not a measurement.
{"formula": "GeSb2Te4", "space_group": "R3m", "property": "point defect", "of": {"defect": "Pm on Sb's site", "site": ["Sb", "3a", 0, 0, 0.4816]}, "method": {"name": "r²SCAN+rVV10 supercell at one k-point, searched from several starting structures in PBEsol, corrected for its size, and set against HSE06's band edges, with the 4f electrons of Pm held in the core, as many as Pm³⁺ has", "program": "VASP 6.6.1, with our DFT code for the band edges and the permittivity, and pydefect 0.10.1 for the correction", "known_error": "This sort of defect wasn't checked systematically, but donors' levels deeper than 0.1 eV were 0.4 eV from measured ones on average, and anion vacancies' 0.6 eV; any level at which the 4f shell of Pm gains or loses an electron is missing, and so is any charge that needs one; formation energies were 0.5 eV off for Schottky and Frenkel pairs, nearly all in halides, and a like calculation of neutral oxygen vacancies was 0.8 eV off."}, "notes": ["Charges from +2 to −2 were calculated, in a supercell of 49 atoms whose images lie 11.2 Å apart. There, at one mean-value k-point, away from Γ, VASP relaxed 16 defect structures with PBEsol, and then, with r²SCAN+rVV10, the best at each charge that the defect held. A relaxation stops, often at its first step in the second functional, once it is predicted to gain under 4 meV more in the first or 8 meV in the second, and that gain is counted. One that runs out of steps may have up to 50 meV left. The size correction (after Kumagai and Oba) uses a static permittivity of 23 to 141 by axis, from our DFT code's perturbation theory with r²SCAN. That functional gives this crystal a direct gap of only 0.33 eV, so the permittivity is a rough one, from a coarse k-mesh that avoids the points of high symmetry. Of two sites it is on the one that is lowest at a charge of 0, by 0.08 eV in PBEsol. Its other charges were started only there, and on another site its levels may differ.", "The 4f electrons of Pm are held in the core, so any band edge, level or trapping that they would bring is left out.", "An electron that might trap itself beside it wasn't sought. Only the nearest neighbours are listed, so longer bonds may be left out.", "The remaining notes are on the crystal's structure and ground state.", "Without spin–orbit coupling, a narrow gap in r²SCAN+rVV10 of a compound of Sb, Te, Hg or Tl can be too wide as well as too narrow.", "With spin–orbit coupling a gap in r²SCAN+rVV10 is usually too narrow, so it needn't be nearer the real one than the gap without."], "caution": "The crystal's structure or ground state is in some doubt; see the notes after the results.", "values": {"host_band_gap_eV": 0.4, "stable_charges": [0], "transition_levels": [], "formation_energy_with_fermi_level_at_valence_band_top_eV": {"0": 0.56}, "formation_energy_with_fermi_level_in_mid_gap_eV": 0.56, "growth_for_these_energies": {"favours_the_defect": "most", "chemical_potentials_from_elements_at_0_K_eV": {"Pm": -4.21, "Sb": -0.11}, "in_equilibrium_with": ["the phases into which the crystal would decompose, in its place", "elemental Ge", "solid GeSbTe₃ (structure by analogy)", "solid PmTe₃ (structure by analogy)"]}}, "structure": {"cell": {"a": 4.223, "c": 42.779}, "sites": [["Ge", "3a", 0, 0, 0], ["Sb", "3a", 0, 0, 0.2422], ["Sb", "3a", 0, 0, 0.4816], ["Te", "3a", 0, 0, 0.1081], ["Te", "3a", 0, 0, 0.3663], ["Te", "3a", 0, 0, 0.6164], ["Te", "3a", 0, 0, 0.8624]], "relaxed_in": "r²SCAN+rVV10", "starting_structure": "a calculated one from the Materials Project"}, "ground_state": {"method": "r²SCAN+rVV10", "program": "our DFT code", "energy_above_hull_meV_per_atom": 17, "magnetic_order": "none"}, "notes_on_the_results": {"notes": ["Aligned by the mean electrostatic potential, HSE06's valence-band top lies 0.06 eV below r²SCAN+rVV10's, and its conduction-band bottom 0.08 eV above r²SCAN+rVV10's, whose gap is 0.26 eV with the supercell's settings. Spin–orbit coupling is left out, and may narrow that gap by up to a few tenths of an eV. Unless it is said below, a deep level stays put while those edges move, so its depth changes by that edge's shift.", "The defect is neutral at every Fermi level, with no level in the gap.", "At a charge of 0, it has 6 Te at 3.11 to 3.15 Å, where Sb had 6 Te at 2.98 to 3.17 Å.", "These energies put the crystal 17 meV per atom above its competing phases of other formulas, which is within the functional's error, so it is taken as level with them, which narrows the chemical potentials' range or fixes them.", "The remaining notes are on the crystal's structure and ground state.", "The crystal's relaxation moved far from the starting structure.", "Another structure of this formula, one from Alexandria in space group R-3m, lies 9 meV per atom below the crystal."]}, "run_times": {"this_property": ["Our DFT code, r²SCAN single point, 2 runs (7 atoms): 5 s (49 k-points) and 11 s (196 k-points) on 4 vCPUs (AMD EPYC).", "Our DFT code, r²SCAN single point with band energies, 7 runs (7 atoms): from 9 s (100 k-points, bands at 4 k-points) to 18 s (121 k-points, bands at 88 k-points) on 4 vCPUs (AMD EPYC), summing to 84 s.", "Our DFT code, HSE06 single point with band energies, 2 runs (7 atoms, 100 k-points): 30 min (bands at 3 k-points) and 34 min (bands at 5 k-points) on 16 vCPUs (AMD EPYC).", "Our DFT code, r²SCAN DFPT permittivity and Born charges with their ground state (7 atoms, 49 k-points): 7.0 min on 4 vCPUs (AMD EPYC).", "Our DFT code, r²SCAN DFPT Γ-point phonons with their ground state (7 atoms, 49 k-points): 7.3 min on 16 vCPUs (AMD EPYC).", "pydefect, finite-size charge corrections, 12 runs: 2 to 3 s each on 4 vCPUs (AMD EPYC), summing to 32 s.", "Its runs, timed or not, include those on the perfect crystal, and any on an element, but not those behind its hull of competing phases."]}}